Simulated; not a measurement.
{"formula": "Zr2PdGe2", "space_group": "C2/m", "property": "band gap", "method": {"name": "HSE06, without phonons or spin–orbit coupling", "program": "dft", "known_error": "In our tests HSE06 closed several narrow gaps, of up to 0.3 eV, and an optical one of 0.75 eV. A zero can also be false where the real crystal has a lower symmetry."}, "structure": {"cell": {"a": 10.39, "b": 4.029, "c": 9.698, "beta": 117.69}, "sites": [["Zr", "4i", 0.0077, 0, 0.1813], ["Zr", "4i", 0.1896, 0, 0.6015], ["Pd", "4i", 0.2856, 0, 0.1437], ["Ge", "4i", 0.3655, 0, 0.9292], ["Ge", "4i", 0.4696, 0, 0.6131]], "relaxed_in": "r²SCAN", "starting_structure": "a calculated one from the Alexandria database"}, "values": {"band_gap_eV": 0.0}, "ground_state": {"method": "r²SCAN", "program": "dft", "energy_above_hull_meV_per_atom": 59, "band_gap_eV": 0.0, "magnetic_order": "none"}, "run_times": {"this_property": ["HSE06 single point with band energies (10 atoms, 100 k-points, bands at 10 k-points): 31 s on 16 vCPUs (AMD EPYC)."]}}